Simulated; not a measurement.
{"series": "P in place of the Si on the dangling bonds in a stack of SiO₂ on strained Si₀.₇₅Ge₀.₂₅(110)", "what_changes": "the site", "about": "These values are gathered from the members' own records, and the series may have further members that aren't given here. A pair of members is compared in the methods that have both. The methods disagree on it if two put it in opposite orders, each by more than any stated margin, and it's otherwise too close to tell if one is within that margin. Signs are counted likewise. A percentage is null where the mean size is within the margin. Agreement between methods doesn't show that they're right.", "quantities": [{"quantity": "the energy that passivation takes up, in eV, with atoms exchanged with their elements and the Fermi level at mid-gap in Si₀.₇₅Ge₀.₂₅", "methods_and_checks": ["Plane-wave PAW DFT, with waves that fade out about a cutoff of 510 eV and end at 561, the one k-point (¼, ¼, ¼) and 0.01 eV of Gaussian smearing. The meta-GGA r²SCAN and the screened hybrid HSE06 each relaxed all the atoms, at a fixed lattice. The learned potential PET-MAD proposed the forms. Each defect is in its lowest held charge, and a group such as OH is whole unless a note says otherwise. A layer's band edges are calculated apart, in the same functional on a k-mesh, and lined up by the potential at its inner atoms. They are the bulk material's, and lack a thin layer's confinement, though a monolayer's are those of the lone sheet. A crystal's have r²SCAN's shift from spin–orbit coupling, which nothing else has, and a glass's lie in the tails of its bands. Against 10 measured activation energies of H₂'s reaction with dangling bonds and of the H's loss, with zero-point terms, HSE06 was 0.35 eV off on average (16% of their size). That missed our marks, but beat predicting no change between like cases. The others' mean misses were: HISS 0.36 eV (17%), r²SCAN 0.39 eV (18%). At the Si and Ge of a channel, its barriers counted from H₂ in the gas were on average 0.33 eV too low (21%), and its energies to free an H atom 0.48 eV too high (18%). Some of the measured barriers count from H₂ dissolved in the oxide, which could move that first error by 0.1 eV (6%) either way. Those are all in Si, SiGe, SiC or SiO₂, and no other material's, passivant's or step's energy was checked. r²SCAN's anharmonic X–H stretches were on average 2.6% from 12 measured ones, some of them on free surfaces. That failed our check, as it did no better between like cases than predicting no change. Against 10 measured levels of dangling bonds at Si and SiC under SiO₂, HSE06 was 0.58 eV off on average (28% of the gap). That failed our check, as it did no better between like cases than predicting no change. On Si its +1/0 levels were on average 0.31 eV too low (28%), and its 0/−1 levels 0.13 eV too high (12%). On SiC those of a C adatom over a second-layer C, which may not be the measured centre, were 2.01 eV too high (62%). Against 46 measured levels of main-group defects in bulk crystals, placed in the middle of such stacks' channels, HSE06 gave a value for 43, and was 0.13 eV off on average (7% of the gap). That missed our marks, but beat predicting no change between like cases. Against 24 measured levels of transition metals placed likewise, HSE06 was 0.18 eV off on average (13% of the gap). That passed our check. Against 9 measured levels in insulators, which are less surely assigned, HSE06 gave a value for 7, and was 0.54 eV off on average (8% of the insulator's calculated gap), mostly too low. That missed our marks, but beat predicting no change between like cases. Against 36 measured valence offsets at insulators, HSE06 was 0.73 eV off on average (36% of their size), mostly too low. That missed our marks, but beat predicting no change between like cases. HSE06's isotropic hyperfine couplings were a median of 22% from 9 measured ones. That missed our marks, but beat predicting no change between like cases."], "members": [{"member": "a dangling bond on Si, backed by three O, at H127, 4.3 Å into the amorphous SiO₂ from interface 2, strained Si₀.₇₅Ge₀.₂₅(110) under SiO₂", "note": "At mid-gap HSE06 has the charge +1 when bare, and 0 with the passivant. Bare: In r²SCAN the search found a lower electronic state for charge −1, whose energy is given without a relaxation of its own.", "r²SCAN": 0.8}, {"member": "a dangling bond on Si, backed by three Si (a centre of the Pb family), at H121, 1.0 Å into the Si₀.₇₅Ge₀.₂₅ from interface 1, strained Si₀.₇₅Ge₀.₂₅(110) under SiO₂", "HSE06": -1.56, "HISS": -1.59, "r²SCAN": -1.5}, {"member": "a dangling bond on Si, backed by three Si (a centre of the Pb family), at H124, 0.8 Å into the Si₀.₇₅Ge₀.₂₅ from interface 2, strained Si₀.₇₅Ge₀.₂₅(110) under SiO₂", "HSE06": -1.47, "HISS": -1.53, "r²SCAN": -1.42}, {"member": "a dangling bond on Si, backed by two O and one Si, at H123, 1.4 Å into the amorphous SiO₂ from interface 1, strained Si₀.₇₅Ge₀.₂₅(110) under SiO₂", "HSE06": 0.49, "HISS": 0.57, "r²SCAN": 0.64}]}]}